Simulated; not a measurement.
{"formula": "CoNiRh", "space_group": "P2_1/m", "property": "Bader charges", "method": {"name": "r²SCAN, with Bader's analysis of the density", "program": "our DFT code", "known_error": "In our tests on over 100 crystals, our DFT code's and VASP's mean charges of an element differed by 0.01 e in the median, and by about 0.3 e at most, in perchlorates, where our DFT code's match a calculation with all the electrons."}, "notes": ["A Bader charge is not an oxidation state: in a salt it's usually smaller, and in an alloy it also counts how the atoms share the space.", "Our own script averages the atoms' charges, and gives any maximum of the density on a bond between two like atoms of a non-metal or metalloid to those atoms.", "Electrons between the atoms, as in an electride, count as an atom's unless the density has a maximum there.", "The remaining notes are on the crystal's structure and ground state.", "r²SCAN puts the magnetic metals Cr, Fe and Co too low in energy beside many of their compounds, so one that has been made can seem unstable, most of all where that element is among its competing phases.", "r²SCAN can give a metal moments that are too large, or that the real one lacks, and can choose the wrong order."], "caution": "The crystal's structure or ground state is in some doubt; see the notes after the results.", "structure": {"cell": {"a": 4.406, "b": 2.608, "c": 6.433, "beta": 104.09}, "sites": [["Co", "2e", 0.2329, 0.25, 0.4937], ["Ni", "2e", 0.0237, 0.25, 0.8324], ["Rh", "2e", 0.4786, 0.25, 0.1782]], "relaxed_in": "r²SCAN", "starting_structure": "a calculated one from the Alexandria database"}, "values": {"mean_charges_e": {"Co": 0.24, "Ni": 0.07, "Rh": -0.31}, "mean_basin_volumes_Å3": {"Co": 10.7, "Ni": 10.8, "Rh": 14.4}}, "ground_state": {"method": "r²SCAN", "program": "our DFT code", "energy_above_hull_meV_per_atom": 41, "magnetic_order": "ferromagnetic"}, "notes_on_the_results": {"notes": ["The remaining notes are on the crystal's structure and ground state.", "The ground state leaves out spin–orbit coupling, which is strong on Rh, and can change or remove the moments, and with them the order and any gap."]}, "run_times": {"this_property": ["Our DFT code, r²SCAN single point with Bader charges (6 atoms, 1,144 k-points, spin-polarised): 54 s on 16 vCPUs (Intel Xeon)."]}}